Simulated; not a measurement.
{"subject": "InAs with Mg on 3.7% of the In sites (6.6×10²⁰ cm⁻³)", "series": ["Dopants on 3.7% of the In sites of InAs (6.6×10²⁰ cm⁻³)", "Mg on In in InAs"], "host": {"name": "InAs", "space_group": "F-43m", "conventional_vectors_ang": {"a": [6.082, 0.0, 0.0], "b": [0.0, 6.082, 0.0], "c": [0.0, 0.0, 6.082]}, "about": "Its lattice was relaxed beforehand in our DFT code, with r²SCAN+rVV10.", "conduction_edge_at": "Γ", "valence_edge_at": "Γ"}, "cell": {"about": "One neutral dopant in a periodic cell with the undoped lattice, so the dopants form an ordered array, all of them substitutional, with no pairs, clusters or compensating defects. It doesn't show whether so much can be dissolved, or how much of it would be active in a real sample. In particular, one neutral dopant can't form a negative DX centre by taking another's electron.", "formula": "In26As27Mg", "nearest_dopants_apart_ang": 12.9, "vectors_ang": [[0.0, 9.123, 9.123], [9.123, 0.0, 9.123], [9.123, 9.123, 0.0]]}, "structure": {"method": "r²SCAN in VASP 6.6.1 (our patched build), on a k-mesh of 3×3×3, through Γ, with our own optimiser. PBEsol first relaxed 6 starts with no symmetry in a cell of 64 atoms: the dopant on its site, with its neighbours moved out or in, with a bond broken in either of two ways, and shaken. r²SCAN then relaxed the lowest few there, each with the symmetry that it nearly had, and the best once more with no symmetry and a bond stretched. The lowest, and up to three others that might be lower at this concentration, were then relaxed in this cell. A form with less symmetry is taken only if it's lower by about 0.03 eV. In r²SCAN, a dopant whose valence differs from the replaced atom's began with a moment, and unless one is given lost it, or was lower without it. A hybrid's own relaxation, which wasn't run, might trap a carrier that this leaves free.", "site": "In site, beside 4 As", "point_group": "-43m", "keeps_the_site's_symmetry": true, "dopant's_move_ang": 0.0, "bonds_ang": ["As 2.583", "As 2.583", "As 2.583", "As 2.583"], "the_replaced_atom's_bonds_ang": ["As 2.634", "As 2.634", "As 2.634", "As 2.634"], "atoms_near_the_dopant_ang": ["Mg 0.000 0.000 0.000", "As 1.491 -1.491 -1.491", "As -1.491 1.491 -1.491", "As -1.491 -1.491 1.491", "As 1.491 1.491 1.491"]}, "lattice_strain": {"method": "r²SCAN in VASP 6.6.1 (our patched build): the doped cell's stress, less the undoped cell's and corrected for the plane waves' cutoff and the forces left on its atoms, over the host's stiffness. This is the strain that would free the cell, to first order, averaged over the dopant's orientations. It includes the free carriers' own effect. The bands below are at the undoped lattice, and the gap's further change is the undoped host's under this strain, in r²SCAN.", "known_error": "Against measured lattices, for 17 dopants in Si, Ge, diamond, GaAs, GaSb and two oxides, the median error in the strain over the dopants' density was 0.25 Å³, or 9%, with every sign right, which passed our check. In those oxides, Nb's in SrTiO₃ was 1% too large, and Sn's in In₂O₃ 37% too small. It has no layered host.", "mean_linear_strain_percent": -0.105, "linear_strain_over_the_dopants'_density_ang3": -1.6, "gap's_further_change_eV": 0.017}, "bands": {"method": "Each method is a self-consistent run in VASP 6.6.1 (our patched build) on the structure above, with a Gaussian smearing of 0.08 eV and no spin–orbit coupling. Our own script unfolds its orbitals by projecting them on the host's Bloch states. A doped cell's band edge is where most of the weight of the host's edge state has gone, so the dopant's own states may lie in the gap beyond it. Where the dopant splits degenerate states, an edge or valley is the mean of those that fold onto one k-point of the cell. Changes are from the same cell with no dopant, and an edge's own shift is against the mean potential at the cores of the host's atoms beyond the dopant's neighbours. A share on an atom is that of the weight within all the atoms' spheres. Carriers count as free where over half of their orbital (or 35%, if that gives a whole number of them) lies on the host's few states nearest the edge, or nearly all on its nearest dozen, and the edge itself holds some. Two filled orbitals that share one such state evenly count as one. The plane waves reach 330 eV, with the PAW files As_GW, In_d_GW and Mg_GW. The undoped host's Fermi surface for that many carriers comes from fine k-meshes of its primitive cell, in the same method, at 0 K, and gives the rigid bands' values. The unfolded band's shift and slope at 4 pairs of k-points then give the values with the dopant, and those with the same carriers in a uniform background in its place. Those points lie away from the array's Bragg planes, on HSE06's surface for the nearest of 0.5, 1, 2 or 3 carriers in the cell. An ordered array also slows an orbital just by mixing in the host's states that it folds nearby, as a random alloy wouldn't. So the slope is divided by that which the same mixture of up to 14 of the nearest would have in the rigid bands. The Fermi level and the edges keep the array's repulsion between those states, except among nearly level ones, whose mean is taken. The optical mass is ne²/ε₀ωp², with ωp unscreened, so a measured plasma edge lies lower by about √ε∞. It has no enhancement by phonons. None of these functionals has the carriers' dynamical screening, which narrows a real doped crystal's gap, and only the hybrid has part of their exchange. The absorption edge is the lowest vertical transition that the carriers don't block, whether or not it's allowed, with no excitons or band tails. The band that holds no carriers is taken to shift as its edge does. The array folds host states near the valence edge onto each other, and the dopant's self-consistent potential mixes them. The scattering potential is the root-mean-square matrix element between those that first become nearly level, about 0.28 eV from the edge and 0.60 Å⁻¹ apart, times the cell's volume. Where a second band is nearly level at the same wavevector, the mean includes the element with it too, which may be zero by symmetry. In the Born approximation the rate of scattering between them goes as its square. It isn't a mobility, and says nothing of scattering between other states. It's left out where the dopant mixes them strongly with further levels.", "known_error": "The masses missed our check against measured plasma energies: for 10 pairs of host and dopant, HSE06's median error was 32%, and the meta-GGAs' 19 to 34%. In HSE06, Mo in In₂O₃ got no mass, and counts as a miss. P in Ge was within 1%, Sn in In₂O₃ about 10% too light, C in GaAs 45% too heavy, and Nb in SrTiO₃ 65% too light. Two labs' masses for Al in ZnO themselves differ by a factor of 1.8. The rise of the absorption edge, or of the Fermi level over the valence edge, missed our check: for 10 donors in oxides and GaN, HSE06's was always above the measured one, by a median of 0.24 eV, or 82%, and the meta-GGAs' by 0.23 to 0.29 eV. It had the right order in 39 of the 41 pairs of one lab's samples that differ by over 0.05 eV. The gap's narrowing by carriers missed our check: for Si in β-Ga₂O₃ and Zn in GaAs, HSE06 gave only about 12% of that inferred from measurements, and the meta-GGAs about 5%. In our tests on F in ZnO and Al in Si, a cutoff of 620 eV with finer grids moved the meta-GGAs' change of gap, Fermi level and mass by at most 1%. For Al in 54 atoms of Si, a finer k-mesh moved HSE06's by 3%, 1% and under 1%. The array's shape matters. For 147 dopants in two shapes of cell, scaled to one concentration, r²SCAN's change of gap differed by a median of 0.012 eV (28% of it), and for one in ten by over 0.04 eV, or more than its own size. Between two shapes of cell, for 120 donors and acceptors in r²SCAN, the dopant's effect on the Fermi level differed by a median of 0.006 eV (2% of its depth), and for one in ten by over 0.04 eV (9%). Its effect on the mass differed by under 4% of the mass for nine in ten. ", "HSE06, a screened hybrid": {"k_mesh": "2×2×2, through Γ", "spin": "It was run without spin.", "outcome": "Each dopant gives 1 free hole to the host's valence band, or 6.6×10²⁰ cm⁻³.", "undoped_gap_eV": 0.394, "gap_change_eV": 0.049, "conduction_edge": {"shift_eV": 0.103, "weight_kept_percent": 97, "on_the_dopant_percent": 0.4}, "valence_edge": {"shift_eV": 0.054, "weight_kept_percent": 99, "on_the_dopant_percent": 0.3}, "free_holes": {"with_the_dopant": {"fermi_level_below_the_valence_edge_eV": 0.208, "fermi_level_below_the_conduction_edge_eV": 0.652, "absorption_edge's_rise_eV": 0.451, "optical_mass_in_electron_masses": 0.46, "unscreened_plasma_energy_eV": 1.4}, "undoped_in_a_uniform_background": {"gap_change_eV": -0.012, "fermi_level_below_the_valence_edge_eV": 0.218, "absorption_edge's_rise_eV": 0.399, "optical_mass_in_electron_masses": 0.446, "unscreened_plasma_energy_eV": 1.43}, "undoped_with_rigid_bands": {"fermi_level_below_the_valence_edge_eV": 0.212, "absorption_edge's_rise_eV": 0.405, "optical_mass_in_electron_masses": 0.449, "unscreened_plasma_energy_eV": 1.42, "states_at_the_fermi_level_per_eV_cm3": 4.8e+21}}, "band_at_the_fermi_surface": {"slope_over_the_undoped_band's": 0.98, "at_each_pair_of_k_points": [0.98, 0.98, 0.98, 0.98], "with_only_the_seven_nearest_put_down_to_the_array": 0.97, "with_the_array's_own_slowing": 0.97, "weight_kept_percent": 99, "on_the_dopant_percent": 0.4, "on_the_replaced_atom_when_undoped_percent": 1.0}, "scattering_potential_for_holes_eV_ang3": 6.0}, "r²SCAN, a meta-GGA": {"k_mesh": "6×6×6, through Γ", "spin": "It was run without spin.", "outcome": "Each dopant gives 1 free hole to the host's valence band, or 6.6×10²⁰ cm⁻³.", "gap_change_eV": 0.076, "conduction_edge": {"shift_eV": 0.106, "weight_kept_percent": 97, "on_the_dopant_percent": 0.4}, "valence_edge": {"shift_eV": 0.03, "weight_kept_percent": 99, "on_the_dopant_percent": 0.3}, "free_holes": {"with_the_dopant": {"fermi_level_below_the_valence_edge_eV": 0.193, "fermi_level_below_the_conduction_edge_eV": 0.397, "absorption_edge's_rise_eV": 0.46, "optical_mass_in_electron_masses": 0.489, "unscreened_plasma_energy_eV": 1.36}, "undoped_in_a_uniform_background": {"gap_change_eV": 0.012, "fermi_level_below_the_valence_edge_eV": 0.203, "absorption_edge's_rise_eV": 0.406, "optical_mass_in_electron_masses": 0.473, "unscreened_plasma_energy_eV": 1.39}, "undoped_with_rigid_bands": {"fermi_level_below_the_valence_edge_eV": 0.203, "absorption_edge's_rise_eV": 0.395, "optical_mass_in_electron_masses": 0.469, "unscreened_plasma_energy_eV": 1.39, "states_at_the_fermi_level_per_eV_cm3": 5e+21}, "rigid_bands'_change_with_spin_orbit_coupling": {"fermi_level's_depth_eV": 0.097, "optical_mass_percent": 25}}, "band_at_the_fermi_surface": {"slope_over_the_undoped_band's": 0.96, "at_each_pair_of_k_points": [0.96, 0.96, 0.96, 0.96], "with_only_the_seven_nearest_put_down_to_the_array": 0.96, "with_the_array's_own_slowing": 0.96, "weight_kept_percent": 98, "on_the_dopant_percent": 0.4, "on_the_replaced_atom_when_undoped_percent": 1.0}, "scattering_potential_for_holes_eV_ang3": 7.0}, "TASK, a meta-GGA made for band gaps": {"k_mesh": "6×6×6, through Γ", "spin": "It was run without spin.", "outcome": "Each dopant gives 1 free hole to the host's valence band, or 6.6×10²⁰ cm⁻³.", "gap_change_eV": 0.087, "conduction_edge": {"shift_eV": 0.117, "weight_kept_percent": 96, "on_the_dopant_percent": 0.3}, "valence_edge": {"shift_eV": 0.031, "weight_kept_percent": 99, "on_the_dopant_percent": 0.3}, "free_holes": {"with_the_dopant": {"fermi_level_below_the_valence_edge_eV": 0.199, "fermi_level_below_the_conduction_edge_eV": 0.94, "absorption_edge's_rise_eV": 0.467, "optical_mass_in_electron_masses": 0.477, "unscreened_plasma_energy_eV": 1.38}, "undoped_in_a_uniform_background": {"gap_change_eV": 0.014, "fermi_level_below_the_valence_edge_eV": 0.209, "absorption_edge's_rise_eV": 0.404, "optical_mass_in_electron_masses": 0.459, "unscreened_plasma_energy_eV": 1.41}, "undoped_with_rigid_bands": {"fermi_level_below_the_valence_edge_eV": 0.21, "absorption_edge's_rise_eV": 0.391, "optical_mass_in_electron_masses": 0.456, "unscreened_plasma_energy_eV": 1.41, "states_at_the_fermi_level_per_eV_cm3": 4.9e+21}}, "band_at_the_fermi_surface": {"slope_over_the_undoped_band's": 0.96, "at_each_pair_of_k_points": [0.96, 0.96, 0.96, 0.96], "with_only_the_seven_nearest_put_down_to_the_array": 0.96, "with_the_array's_own_slowing": 0.95, "weight_kept_percent": 98, "on_the_dopant_percent": 0.3, "on_the_replaced_atom_when_undoped_percent": 0.9}, "scattering_potential_for_holes_eV_ang3": 6.0}, "LAK, a meta-GGA made for gaps and bonding": {"k_mesh": "6×6×6, through Γ", "spin": "It was run without spin.", "outcome": "Each dopant gives 1 free hole to the host's valence band, or 6.6×10²⁰ cm⁻³.", "gap_change_eV": 0.063, "conduction_edge": {"shift_eV": 0.098, "weight_kept_percent": 97, "on_the_dopant_percent": 0.3}, "valence_edge": {"shift_eV": 0.035, "weight_kept_percent": 99, "on_the_dopant_percent": 0.3}, "free_holes": {"with_the_dopant": {"fermi_level_below_the_valence_edge_eV": 0.187, "fermi_level_below_the_conduction_edge_eV": 0.837, "absorption_edge's_rise_eV": 0.423, "optical_mass_in_electron_masses": 0.505, "unscreened_plasma_energy_eV": 1.34}, "undoped_in_a_uniform_background": {"gap_change_eV": 0.005, "fermi_level_below_the_valence_edge_eV": 0.195, "absorption_edge's_rise_eV": 0.374, "optical_mass_in_electron_masses": 0.488, "unscreened_plasma_energy_eV": 1.36}, "undoped_with_rigid_bands": {"fermi_level_below_the_valence_edge_eV": 0.196, "absorption_edge's_rise_eV": 0.369, "optical_mass_in_electron_masses": 0.486, "unscreened_plasma_energy_eV": 1.37, "states_at_the_fermi_level_per_eV_cm3": 5.2e+21}}, "band_at_the_fermi_surface": {"slope_over_the_undoped_band's": 0.96, "at_each_pair_of_k_points": [0.96, 0.96, 0.96, 0.96], "with_only_the_seven_nearest_put_down_to_the_array": 0.96, "with_the_array's_own_slowing": 0.96, "weight_kept_percent": 99, "on_the_dopant_percent": 0.4, "on_the_replaced_atom_when_undoped_percent": 1.0}, "scattering_potential_for_holes_eV_ang3": 6.0}}, "run_times": ["PBEsol relaxation of a doped cell in VASP, 6 runs (64 atoms): 181 to 436 s each on 8 vCPUs (AMD EPYC).", "r²SCAN relaxation of a doped cell in VASP, 2 runs (64 atoms): 539 to 3,734 s each on 32 vCPUs (AMD EPYC).", "r²SCAN relaxation of a doped cell in VASP (54 atoms): 747 s on 16 vCPUs (AMD EPYC).", "r²SCAN bands of the doped cell in VASP (54 atoms): 1,776 s on 32 vCPUs (AMD EPYC).", "r²SCAN stress of the doped cell in VASP (54 atoms): 1,331 s on 32 vCPUs (AMD EPYC).", "r²SCAN stress of the undoped cell in VASP (54 atoms): 1,851 s on 32 vCPUs (AMD EPYC).", "r²SCAN bands of the undoped cell in VASP (54 atoms): 1,327 s on 32 vCPUs (AMD EPYC).", "r²SCAN bands of the undoped cell with carriers in a uniform background in VASP (54 atoms): 1,191 s on 32 vCPUs (AMD EPYC).", "TASK bands of the doped cell in VASP (54 atoms): 1,316 s on 32 vCPUs (AMD EPYC).", "TASK bands of the undoped cell in VASP (54 atoms): 1,064 s on 32 vCPUs (AMD EPYC).", "TASK bands of the undoped cell with carriers in a uniform background in VASP (54 atoms): 1,314 s on 32 vCPUs (AMD EPYC).", "LAK bands of the doped cell in VASP (54 atoms): 1,391 s on 32 vCPUs (AMD EPYC).", "LAK bands of the undoped cell in VASP (54 atoms): 1,891 s on 32 vCPUs (AMD EPYC).", "LAK bands of the undoped cell with carriers in a uniform background in VASP (54 atoms): 1,279 s on 32 vCPUs (AMD EPYC).", "HSE06 bands of the doped cell in VASP (54 atoms): 7,813 s on 32 vCPUs (AMD EPYC).", "HSE06 bands of the undoped cell in VASP (54 atoms): 9,792 s on 32 vCPUs (AMD EPYC).", "HSE06 bands of the undoped cell with carriers in a uniform background in VASP (54 atoms): 7,519 s on 32 vCPUs (AMD EPYC)."]}